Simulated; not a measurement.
{"formula": "MgHg2CdTe4", "space_group": "I-42m", "property": "point defect", "of": {"defect": "Mg vacancy"}, "method": {"name": "HSE06 supercell at one k-point, with the atoms held where r²SCAN+rVV10 left them after a search in PBEsol, and corrected for its size", "program": "VASP 6.6.1, with our DFT code for the band gap and the permittivities, and pydefect 0.10.1 for the correction", "known_error": "This sort of defect wasn't checked systematically, but donors' levels deeper than 0.1 eV were 0.3 eV from measured ones on average, and anion vacancies' 0.5 eV."}, "notes": ["Charges from +4 to −2 were calculated, in a supercell of 48 atoms whose images lie 12.2 Å apart. There, at one mean-value k-point, away from Γ, VASP relaxed 23 defect structures with PBEsol, and then, with r²SCAN+rVV10, the best at each charge that the defect held. A relaxation stops, often at its first step in the second functional, once it is predicted to gain under 4 meV more in the first or 8 meV in the second, and that gain is counted. One that runs out of steps may have up to 50 meV left. The size correction (after Kumagai and Oba) uses a static permittivity of 13.0 to 15.5 by axis.", "Only the nearest neighbours are listed, so longer bonds may be left out.", "The remaining notes are on the crystal's structure and ground state.", "The ground state's two gaps alone don't show whether spin–orbit coupling has inverted the bands.", "Without spin–orbit coupling, a narrow gap in r²SCAN+rVV10 of a compound of Sb, Te, Hg or Tl can be too wide as well as too narrow.", "With spin–orbit coupling a gap in r²SCAN+rVV10 is usually too narrow, unless the bands are inverted, so it needn't be nearer the real one than the gap without."], "caution": "Some of these results are doubtful; see the notes after them.", "structure": {"cell": {"a": 6.513, "c": 12.954}, "sites": [["Mg", "2a", 0, 0, 0], ["Hg", "4d", 0, 0.5, 0.25], ["Cd", "2b", 0, 0, 0.5], ["Te", "8i", 0.2475, 0.2475, 0.1231]], "relaxed_in": "r²SCAN+rVV10", "starting_structure": "a calculated one from the Alexandria database"}, "values": {"host_band_gap_eV": 1.11, "stable_charges": [2, 0, -2], "further_charges_may_be_stable": true, "transition_levels": [{"charges": "+2/0", "above_valence_band_eV": 0.26, "below_conduction_band_eV": 0.85}, {"charges": "0/-2", "above_valence_band_eV": 0.57, "below_conduction_band_eV": 0.55}]}, "ground_state": {"method": "r²SCAN+rVV10", "program": "our DFT code", "energy_above_hull_meV_per_atom": 11, "magnetic_order": "none"}, "notes_on_the_results": {"notes": ["VASP then ran HSE06 on six of the defect's structures and on the perfect cell, with the atoms held. Those are the states that were stable in r²SCAN or might become so, and the hybrid hasn't tested any other charge. The valence-band top is the perfect cell's highest level, moved by r²SCAN's step from its k-point to the true top, and the gap of 1.1 eV is HSE06's by our DFT code. These values leave out spin–orbit coupling, which narrows the ground state's gap by 0.24 eV.", "As the Fermi level rises through the gap, the defect's charge goes from +2 to 0, then −2. (+2/0) lies 0.26 eV above the valence-band top and 0.85 eV below the conduction-band bottom. It takes more than one electron at once, and there the charge +1 lies at most 0.26 eV higher (which is what a free hole adds to the charge of 0), so the size of any negative U isn't known. (0/−2) lies 0.57 eV above the valence-band top and 0.55 eV below the conduction-band bottom. It takes more than one electron at once (negative U), and there the charge −1 lies 0.46 eV higher by a hydrogen-like estimate.", "Counting from the valence-band top, the study from r²SCAN+rVV10's energies, in the same gap, has (+2/0) at 0.16 eV; (0/−2) at 0.42 eV.", "At a charge of −2, its 4 nearest Te (at first 2.78 Å away) move about 0.35 Å inwards. At a charge of 0, its 4 nearest Te (at first 2.78 Å away) move by 0.3 to 0.6 Å inwards, and two Te have formed a bond of 2.84 Å. At a charge of +2, one Te atom nearby moves 1.9 Å towards the site, and then has 2 Te at 2.82 Å and 1 Cd at 3.04 Å.", "At a charge of +2, HSE06 leaves a force of 0.8 eV/Å, net of any in the perfect cell, on an atom, so that state might gain up to some tenths of an eV by relaxing.", "At a charge of 0 or above, the vacancy's holes can bond the anions around it in many ways. So further starting structures brought those anions together, or moved one towards the empty site. The most promising new structures, if any, were also relaxed in r²SCAN+rVV10, and count where it finds them clearly lower. A still lower one isn't ruled out. That near the valence-band top, and at so high a charge, (+2/0) may not lie in the gap at all, given the error of the correction for the cell's size."]}, "run_times": {"this_property": ["Our DFT code, r²SCAN single point, 2 runs (8 atoms): 9 s (32 k-points) and 15 s (147 k-points) on 4 vCPUs (AMD EPYC).", "Our DFT code, r²SCAN single point with band energies, 3 runs (8 atoms, 75 k-points): from 11 s (bands at 3 k-points) to 27 s (bands at 61 k-points) on 4 vCPUs (AMD EPYC), summing to 50 s.", "Our DFT code, HSE06 single point (8 atoms, 75 k-points): 44 s on 16 vCPUs (AMD EPYC).", "Our DFT code, r²SCAN DFPT Γ-point phonons, permittivity and Born charges with their ground state (8 atoms, 147 k-points, further k-points of its own for the field's response): 89 s on 16 vCPUs (AMD EPYC).", "pydefect, finite-size charge corrections, 27 runs: 2 to 4 s each on 4 vCPUs, summing to 69 s.", "Its runs, timed or not, include those on the perfect crystal, and the semilocal search for the defect's structures."]}}